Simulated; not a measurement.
{"formula": "InAs0.244Sb0.756", "space_group": "F-43m", "property": "random alloy", "of": {"alloy": "InAs1-xSbx", "x": 0.756}, "method": {"name": "r²SCAN+rVV10 on a special quasirandom cell of 90 atoms, at 0 K and without the entropy of mixing; the gap is HSE06's without spin–orbit coupling, self-consistent on one k-point, plus what a dense mesh adds in the end members, and with degenerate band edges averaged", "program": "The DFT code, and icet 4.0 for the arrangement", "known_error": "In our tests on 14 alloys of tetrahedral semiconductors, the gap (with spin–orbit coupling, where that was calculated) was on average 0.2 eV narrower than the measured one (mostly at low temperature); outside the nitrides the bowing was on average 0.1 eV off, and usually too small; and six alloys' interaction parameters lay on average 0.03 eV from those fitted to phase diagrams, usually above."}, "notes": ["The distances are means over each shared site's 4 nearest atoms.", "The formation energy is relative to fcc In, rhombohedral Sb and grey As.", "Our list of phases has no other structure of this formula, so none was compared."], "values": {"band_gap_eV": 0.26, "band_gap_with_spin_orbit_eV": 0.06, "gap_type": "direct", "valence_top_at": "Γ", "conduction_bottom_at": "Γ", "bowing_at_this_x_eV": 0.63, "end_members_gaps_in_this_structure_eV": {"InAs": 0.43, "InSb": 0.37}, "mixing_energy_meV_per_atom": 11.9, "interaction_parameter_eV_per_shared_site": 0.129, "formation_energy_eV_per_atom": -0.228, "density_g_per_cm3": 5.67, "volume_Å3_per_atom": 32.97, "volume_above_vegards_law_percent": -0.1, "mean_nearest_neighbour_distances_Å": {"In–As": 2.67, "In–Sb": 2.81}}, "structure": {"cell": {"a": 6.413}, "sites": [["In", "4a", 0, 0, 0], [{"As": 0.244, "Sb": 0.756}, "4c", 0.25, 0.25, 0.25]], "relaxed_in": "r²SCAN+rVV10", "starting_structure": "one between the relaxed InAs and InSb, both begun in the structure of InAs, which is a measured one from the Crystallography Open Database"}, "ground_state": {"method": "r²SCAN+rVV10", "program": "dft", "energy_above_hull_meV_per_atom": 12}, "notes_on_the_results": {"notes": ["The gap with spin–orbit coupling is HSE06's, less the 0.20 eV by which the coupling raises the valence top in r²SCAN+rVV10 in this cell.", "The structure is the supercell's average, in InAs's symmetry, and the atoms lie up to 0.25 Å from its sites. A learned potential took the relaxation's first steps, and DFT finished it."]}, "run_times": {"this_property": ["The learned potential PET-MAD, first guess at the structure, which DFT may not use, 2 runs (2 atoms): 10 to 11 s each on 4 vCPUs.", "r²SCAN+rVV10 single point, 10 runs (2 atoms): from 1 s (6×6×6 k-mesh, light settings) to 12 s (6×6×6 k-mesh, spin-polarised) on 4 vCPUs, summing to 44 s.", "r²SCAN+rVV10 relaxation, 2 runs (2 atoms, 4 steps): 8 s (11×11×11 k-mesh) and 22 s (12×12×12 k-mesh) on 4 vCPUs.", "r²SCAN+rVV10 relaxation (90 atoms, 2×2×2 k-mesh, 4 steps): 14 min on 16 vCPUs (AMD EPYC).", "r²SCAN+rVV10 single point with band energies, 8 runs (2 atoms): from 2 s (7×7×7 k-mesh, bands at 2 k-points) to 5 s (7×7×7 k-mesh, bands at 8 k-points) on 4 vCPUs, summing to 25 s.", "r²SCAN+rVV10 single point with band energies (90 atoms, 1 k-point, bands at 5 k-points): 15 min on 16 vCPUs (AMD EPYC).", "The learned potential PET-MAD, relaxations of the shaken end members, with the choice of their supercell (90 atoms): 35 s on 4 vCPUs (Intel Xeon).", "HSE06 single point with band energies, 4 runs (2 atoms, bands at 2 k-points): from 12 s (45 k-points) to 21 s (7×7×7 k-mesh) on 16 vCPUs, summing to 64 s.", "icet and the learned potential PET-MAD, search for a special quasirandom structure, and its relaxation to start DFT from (90 atoms): 41 s on 4 vCPUs (AMD EPYC).", "r²SCAN+rVV10+SOC single point with band energies, 2 runs (2 atoms, 45 k-points, bands at 2 k-points): 7 to 9 s each on 4 vCPUs (AMD EPYC).", "r²SCAN+rVV10+SOC single point with band energies (90 atoms, 1 k-point, bands at 1 k-point): 22 min on 32 vCPUs (AMD EPYC).", "HSE06 single point with unfolded bands (90 atoms, 1 k-point, bands at 2 k-points): 22 min on 32 vCPUs (AMD EPYC).", "Together these used 32 vCPU-hours.", "Its runs, timed or not, include those on its pure end members."]}}